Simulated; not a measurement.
{"formula": "LiThF5", "space_group": "I4_1/a", "property": "spin–orbit splittings at the band edges", "method": {"name": "r²SCAN with spin–orbit coupling", "program": "dft", "known_error": "In our tests on 11 semiconductors with no atom heavier than tellurium, r²SCAN's split-off energies were typically 5% under the measured ones (in Carrier and Wei, arXiv:cond-mat/0403409), while its gaps are usually too narrow, and its spin splittings have had only one test against measurement (Sakano et al., arXiv:1205.3005)."}, "notes": ["The bands, and so the gap, were made self-consistent with spin–orbit coupling, with no atom moved.", "The crystal has an inversion, which with time reversal keeps every level twofold, so no band's spins are split.", "Coordinates of k are in the reciprocal axes of the conventional cell.", "The remaining notes are on the crystal's structure and ground state.", "The gap of a halide in r²SCAN is typically 25 to 35% too narrow, by our tests.", "With spin–orbit coupling a gap in r²SCAN is usually too narrow, so it needn't be nearer the real one than the gap without."], "caution": "The crystal's structure or ground state is in some doubt; see the notes after the results.", "values": {"r²SCAN_gap_without_the_coupling_eV": 7.38, "r²SCAN_gap_with_the_coupling_eV": 7.18, "valence_top_at": "Γ", "conduction_bottom_at": "near k = (0.04, 0, 0.46)", "valence_spin_splitting_meV": 0, "valence_spin_splitting_coefficient_α_eV_Å": 0, "conduction_spin_splitting_meV": 0, "conduction_spin_splitting_coefficient_α_eV_Å": 0}, "structure": {"origin_choice": 2, "cell": {"a": 15.12, "c": 6.59}, "sites": [["Li", "16f", 0.0593, 0.1704, 0.274], ["Th", "16f", 0.0605, 0.0564, 0.75], ["F", "16f", 0.0377, 0.0533, 0.3755], ["F", "16f", 0.0498, 0.1731, 0.9822], ["F", "16f", 0.0657, 0.3564, 0.6747], ["F", "16f", 0.0691, 0.4535, 0.9925], ["F", "16f", 0.1572, 0.4524, 0.3846]], "relaxed_in": "r²SCAN", "starting_structure": "a calculated one from the Materials Project"}, "ground_state": {"method": "r²SCAN", "program": "dft", "energy_above_hull_meV_per_atom": 0, "magnetic_order": "none"}, "notes_on_the_results": {"notes": ["Without the coupling, neither edge is a threefold level that lies clear of the other bands, so no split-off energy is given.", "The remaining notes are on the crystal's structure and ground state.", "The ground state's band edges weren't searched for again with spin–orbit coupling, so its gap with that may be too wide."]}, "run_times": {"this_property": ["r²SCAN+SOC single point with band energies (56 atoms, 24 k-points, with a search for the band edges over many further k-points): 96 s on 16 vCPUs (Intel Xeon)."]}}